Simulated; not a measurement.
{"material": "Ti₃Ga on 3C-SiC(001)", "family": "contacts to silicon carbide", "design": {"semiconductor": "3C-SiC", "face": "(001)", "contact": "Ti3Ga"}, "name": "Ti₃Ga on 3C-SiC(001)", "semiconductor": "3C-SiC", "semiconductor_face": "(001)", "contact": "Ti3Ga", "contact_structure": "relaxed from COD 1523233", "contact_space_group": "P6_3/mmc", "spin": "none, so any magnetic order is left out", "terminating_element": null, "segregated_element": null, "method": "Periodic cells of alternating semiconductor and contact, each with two interfaces and its own orientation of the contact, which takes the strain. The learned potential PET-MAD chose each cell's endings and arrangement. Our DFT code then relaxed all but the semiconductor's middle in r²SCAN (PAW, 480 eV). A barrier joins r²SCAN's Fermi level to the bulk's HSE06 band edges through the electrostatic potential in that middle, with spin–orbit coupling in the valence edge. It and the interface energy are means of the cell's two interfaces. The interface energy is against the bulk semiconductor and the strained contact, whose strain energy is the learned potential's, at the chemical potentials given, which are in the middle of any range that is left free, and against the pure element for any added atoms. That with no reservoir has each cell at the potentials that favour it least, of those that the two crystals allow. A relaxation has settled once its forces are under 0.12 eV/Å and the next step promises under 0.03 eV, or once they are under 0.35 eV/Å and two steps have gained under 0.03 eV.", "check_against_measurements": {"summary": "This method failed its comparison with measurements on such contacts. Against 8 published barriers of cleanly laid or reacted contacts on bare 6H-SiC, it was 0.39 eV off (root mean square), and 0.18 eV too high on average. Seven more, on oxygen-covered 3C-SiC, were 0.71 eV too low. Over all 15, the difference between two contacts was 0.51 eV off, which is worse than the 0.41 eV of predicting none, and had the right sign in only 12 of 23 pairs that differ by 0.2 eV or more. Most compounds, and interface energies, are unchecked. The calculated gaps are 0.11 to 0.14 eV under the measured ones in Hara's thesis (Kyoto University). So these values are this method's, and aren't known to be a real contact's.", "properties": {}}, "notes": ["with one cell, the barrier is that of the arrangement found, and another search could give a different one", "every interface is clean and at 0 K; the search lets the outer 3 to 4 Å of each crystal mix, which for a reactive metal can take up most or all of the contact, as that may be only 11 Å thick", "the search is short and can miss the lowest arrangement, and the barriers have no image lowering or band bending", "the k-mesh is shifted to leave out the zone's centre, so states at a band's very edge aren't sampled; a negative barrier means that the Fermi level lies in the band, and its size is rough", "VASP supplied the band edges' small steps from the k-mesh to the true extrema, and the spin–orbit shift"], "electron_barrier_eV": 0.24, "hole_barrier_eV": 1.98, "hse06_band_gap_eV": 2.22, "interface_energy_J_per_m2": 1.82, "interface_energy_with_no_reservoir_J_per_m2": 2.06, "values_are": "means over the cells", "cells_without_a_result": 0, "barrier_standard_error_eV": 0.27, "barrier_standard_error_is": "from the 0.27 eV by which such a contact's cells usually scatter", "chemical_potentials_against_the_elements_eV": {"Si": -0.36, "C": -0.36, "Ti": -0.24, "Ga": -0.72}, "cells": [{"contact_face": "(10-10)", "contact_strains_percent": [2.4, -6.0], "area_angstrom2": 75.8, "formula": "C79Ga18Si84Ti56", "electron_barrier_eV": 0.24, "hole_barrier_eV": 1.98, "interface_energy_J_per_m2": 1.82, "rough_electron_barriers_at_the_semiconductors_upper_and_lower_faces_from_the_field_in_its_middle_eV": [0.15, 0.33], "k_mesh": [4, 2, 1], "largest_force_eV_per_angstrom": 0.167, "relaxation_settled": true, "thickest_mixed_layer_angstrom": 0.0, "contact_atoms": 74, "contact_atoms_over_3.6_angstrom_from_the_semiconductors": 50, "structure_from_the_learned_potential": {"lattice_angstrom": [[3.079, 6.157, 0.0], [-9.236, 6.157, 0.0], [-2.571, 5.303, 38.4]], "species": ["Ga", "Ti", "Ga", "Ga", "Ti", "Ti", "Ga", "Ti", "Ga", "Ga", "Ti", "Ti", "Ti", "Ti", "Ti", "Ti", "Ti", "Si", "Ti", "Ti", "Si", "Si", "Si", "Si", "Si", "Si", "C", "C", "C", "C", "C", "C", "C", "C", "Si", "Si", "Si", "Si", "Si", "Si", "Si", "Si", "C", "C", "C", "C", "C", "C", "C", "C", "Si", "Si", "Si", "Si", "Si", "Si", "Si", "Si", "C", "C", "C", "C", "C", "C", "C", "C", "Si", "Si", "Si", "Si", "Si", "Si", "Si", "Si", "C", "C", "C", "C", "C", "C", "C", "C", "Si", "Si", "Si", "Si", "Si", "Si", "Si", "Si", "C", "C", "C", "C", "C", "C", "C", "C", "Si", "Si", "Si", "Si", "Si", "Si", "Si", "Si", "C", "C", "C", "C", "C", "C", "C", "C", "Si", "Si", "Si", "Si", "Si", "Si", "Si", "Si", "C", "C", "C", "C", "C", "C", "C", "C", "Si", "Si", "Si", "Si", "Si", "Si", "Si", "Si", "C", "C", "C", "C", "C", "C", "C", "C", "Si", "Si", "Si", "Si", "Si", "Si", "Si", "Si", "C", "C", "C", "C", "C", "C", "C", "C", "Si", "Si", "Si", "Si", "Si", "Si", "Si", "Si", "C", "C", "C", "C", "C", "C", "C", "Si", "Si", "Si", "Ti", "Si", "Si", "Ti", "Ti", "Ti", "Ti", "Ti", "Ti", "Ti", "Ti", "Ga", "Ga", "Ga", "Ti", "Ti", "Ti", "Ga", "Ti", "Ga", "Ga", "Ti", "Ti", "Ti", "Ti", "Ti", "Ti", "Ti", "Ti", "Ti", "Ti", "Ti", "Ti", "Ga", "Ga", "Ga", "Ti", "Ti", "Ti", "Ti", "Ti", "Ti", "Ga", "Ga", "Ga", "Ti", "Ti", "Ti", "Ti", "Ti", "Ti", "Ti", "Ti", "Ti", "Ti", "Ti", "Ti"], "cartesian_positions_angstrom": [[-6.235, 4.776, -14.821], [-1.615, 1.505, -14.735], [-1.216, 6.709, -14.682], [1.018, 2.675, -14.643], [-5.632, 10.007, -14.409], [-3.762, 5.714, -14.318], [-2.681, 3.558, -13.335], [-7.341, 6.594, -13.136], [-4.793, 7.806, -13.076], [2.388, 5.687, -12.883], [-0.237, 4.693, -12.727], [-2.33, 9.488, -12.717], [-0.418, 2.128, -12.472], [-0.018, 7.242, -12.34], [-7.016, 9.206, -12.048], [-3.186, 5.99, -11.228], [-4.673, 10.851, -10.9], [-3.945, 8.422, -10.884], [-2.965, 3.254, -10.863], [-5.883, 6.68, -10.805], [-8.168, 7.706, -10.401], [1.253, 4.724, -10.4], [-5.048, 4.438, -10.35], [-1.588, 7.705, -10.321], [-1.134, 4.734, -10.285], [-1.372, 1.466, -10.24], [1.524, 3.115, -9.366], [-7.676, 6.212, -9.35], [-4.578, 9.318, -9.349], [-4.622, 6.041, -9.289], [-1.565, 3.107, -9.219], [-1.578, 6.189, -9.201], [1.541, 6.132, -9.185], [-1.502, 9.199, -9.175], [-6.132, 9.237, -8.292], [-9.182, 6.132, -8.19], [-6.173, 6.168, -8.178], [0.009, 3.092, -8.179], [-3.11, 9.241, -8.174], [-3.129, 6.135, -8.162], [-0.006, 6.178, -8.125], [-3.073, 3.098, -8.067], [-6.134, 10.748, -7.122], [-6.151, 7.722, -7.121], [0.016, 1.536, -7.102], [-3.106, 7.694, -7.092], [-6.169, 4.626, -7.09], [-0.001, 4.621, -7.075], [0.004, 7.7, -7.042], [-3.086, 4.635, -7.036], [1.559, 4.611, -6.006], [-7.684, 7.705, -6.006], [-4.633, 7.708, -5.995], [-4.624, 10.771, -5.993], [-1.559, 7.698, -5.983], [-1.518, 1.535, -5.982], [-4.636, 4.627, -5.974], [-1.533, 4.621, -5.971], [1.547, 6.15, -4.908], [-1.535, 3.077, -4.898], [-4.62, 9.238, -4.9], [-7.696, 6.161, -4.912], [-7.692, 9.237, -4.908], [-1.54, 6.161, -4.897], [-4.626, 3.081, -4.901], [-4.626, 6.167, -4.901], [-6.157, 9.236, -3.81], [0.0, 0.0, -3.81], [-3.079, 6.157, -3.81], [-3.079, 9.236, -3.81], [-6.157, 6.157, -3.81], [0.0, 3.079, -3.81], [0.0, 6.157, -3.81], [-3.079, 3.079, -3.81], [-6.157, 10.775, -2.721], [0.0, 1.539, -2.721], [-3.079, 7.696, -2.721], [-6.157, 4.618, -2.721], [-6.157, 7.696, -2.721], [0.0, 4.618, -2.721], [0.0, 7.696, -2.721], [-3.079, 4.618, -2.721], [-4.618, 7.696, -1.633], [-4.618, 10.775, -1.633], [-1.539, 4.618, -1.633], [-1.539, 7.696, -1.633], [-4.618, 4.618, -1.633], [-7.696, 7.696, -1.633], [1.539, 4.618, -1.633], [-1.539, 1.539, -1.633], [-4.618, 9.236, -0.544], [-7.696, 6.157, -0.544], [-1.539, 6.157, -0.544], [-4.618, 3.079, -0.544], [-4.618, 6.157, -0.544], [1.539, 3.079, -0.544], [1.539, 6.157, -0.544], [-1.539, 3.079, -0.544], [-3.079, 6.157, 0.544], [-3.079, 9.236, 0.544], [0.0, 3.079, 0.544], [0.0, 6.157, 0.544], [-3.079, 3.079, 0.544], [-6.157, 6.157, 0.544], [-6.157, 9.236, 0.544], [0.0, 0.0, 0.544], [-3.079, 7.696, 1.633], [-6.157, 4.618, 1.633], [0.0, 4.618, 1.633], [0.0, 7.696, 1.633], [-3.079, 4.618, 1.633], [-6.157, 7.696, 1.633], [-6.157, 10.775, 1.633], [0.0, 1.539, 1.633], [-1.539, 4.618, 2.721], [-1.539, 7.696, 2.721], [-7.696, 7.696, 2.721], [1.539, 4.618, 2.721], [-1.539, 1.539, 2.721], [-4.618, 4.618, 2.721], [-4.618, 7.696, 2.721], [-4.618, 10.775, 2.721], [-1.539, 6.157, 3.81], [-4.618, 3.079, 3.81], [1.539, 3.079, 3.81], [1.539, 6.157, 3.81], [-1.539, 3.079, 3.81], [-4.618, 6.157, 3.81], [-4.618, 9.236, 3.81], [-7.696, 6.157, 3.81], [-0.001, 3.085, 4.896], [-0.0, 6.162, 4.9], [-6.155, 6.15, 4.895], [-6.157, 9.231, 4.887], [-9.237, 6.158, 4.89], [-3.077, 3.074, 4.899], [-3.078, 6.155, 4.9], [-3.077, 9.23, 4.897], [-6.158, 10.768, 5.972], [-0.008, 1.542, 5.982], [-6.149, 7.692, 5.982], [-3.077, 4.611, 5.993], [-6.16, 4.609, 5.994], [0.003, 4.628, 5.996], [-3.076, 7.696, 6.004], [-0.002, 7.697, 6.007], [-7.697, 7.69, 7.042], [-4.636, 10.758, 7.06], [1.557, 4.622, 7.064], [-4.615, 4.603, 7.073], [-4.619, 7.694, 7.079], [-1.538, 4.617, 7.081], [-1.534, 1.547, 7.086], [-1.539, 7.696, 7.101], [-7.713, 6.14, 8.116], [-7.686, 9.234, 8.129], [-4.597, 6.147, 8.162], [-1.534, 3.085, 8.186], [1.568, 6.152, 8.189], [-1.539, 6.146, 8.194], [-4.632, 9.241, 8.2], [-1.555, 9.24, 8.199], [-6.162, 6.079, 9.156], [-6.188, 9.137, 9.252], [0.046, 3.096, 9.242], [0.022, 6.104, 9.244], [0.04, 0.099, 9.277], [-3.093, 3.139, 9.277], [-3.083, 6.146, 9.288], [-3.097, 9.263, 9.303], [-6.251, 7.606, 10.266], [-0.001, 7.664, 10.278], [-6.25, 4.621, 10.391], [-3.113, 4.664, 10.394], [0.096, 4.566, 10.389], [0.11, 1.599, 10.424], [-3.107, 7.689, 10.433], [-6.203, 10.919, 11.132], [-1.554, 1.898, 11.258], [-1.535, 4.243, 11.311], [-7.222, 6.149, 11.422], [-4.804, 7.378, 11.403], [-1.446, 8.064, 11.396], [-7.668, 8.995, 11.546], [-3.673, 9.466, 12.077], [0.358, 5.865, 12.088], [-4.632, 4.552, 12.152], [-2.738, 6.078, 12.307], [-0.002, 0.974, 12.875], [-2.06, 2.953, 13.585], [-6.256, 10.687, 13.692], [-1.667, 8.078, 13.778], [0.474, 3.734, 13.802], [-6.904, 5.702, 13.865], [-4.662, 7.147, 13.862], [-0.61, 5.852, 14.982], [-7.647, 7.954, 15.072], [-3.248, 4.942, 15.114], [-5.794, 3.831, 15.173], [-1.153, 0.714, 15.297], [-5.228, 9.024, 15.536], [-3.416, 2.293, 16.142], [-5.544, 6.372, 16.302], [1.666, 4.282, 16.296], [-0.887, 3.32, 16.121], [-2.936, 7.458, 16.169], [-8.162, 5.434, 16.252], [0.701, 6.403, 17.717], [-4.418, 4.351, 17.746], [-6.504, 8.451, 17.918], [0.178, 1.348, 17.792], [-1.891, 5.44, 17.691], [-3.922, 9.542, 17.867], [-2.141, 2.849, 18.649], [-4.174, 6.932, 18.695], [-6.241, 11.056, 18.737], [0.414, 3.87, 18.819], [-1.598, 7.975, 18.796], [-6.757, 5.913, 18.866], [-1.126, 0.804, 20.208], [-3.144, 4.889, 20.223], [-5.199, 8.979, 20.289], [-7.805, 7.961, 20.397], [-0.58, 5.933, 20.327], [-5.712, 3.864, 20.383], [-0.841, 3.322, 21.22], [-2.823, 7.432, 21.195], [-8.062, 5.374, 21.333], [1.719, 4.421, 21.234], [-3.412, 2.392, 21.284], [-5.508, 6.442, 21.257], [0.123, 1.296, 22.919], [-1.865, 5.4, 22.799], [-3.943, 9.397, 22.839], [-6.618, 8.468, 22.881], [0.702, 6.535, 22.863], [-4.534, 4.369, 22.952]]}, "structure_relaxed_in_r2scan": {"lattice_angstrom": [[3.079, 6.157, 0.0], [-9.236, 6.157, 0.0], [-2.589, 5.331, 38.331]], "species": ["Ga", "Ti", "Ga", "Ga", "Ti", "Ti", "Ga", "Ti", "Ga", "Ga", "Ti", "Ti", "Ti", "Ti", "Ti", "Ti", "Ti", "Si", "Ti", "Ti", "Si", "Si", "Si", "Si", "Si", "Si", "C", "C", "C", "C", "C", "C", "C", "C", "Si", "Si", "Si", "Si", "Si", "Si", "Si", "Si", "C", "C", "C", "C", "C", "C", "C", "C", "Si", "Si", "Si", "Si", "Si", "Si", "Si", "Si", "C", "C", "C", "C", "C", "C", "C", "C", "Si", "Si", "Si", "Si", "Si", "Si", "Si", "Si", "C", "C", "C", "C", "C", "C", "C", "C", "Si", "Si", "Si", "Si", "Si", "Si", "Si", "Si", "C", "C", "C", "C", "C", "C", "C", "C", "Si", "Si", "Si", "Si", "Si", "Si", "Si", "Si", "C", "C", "C", "C", "C", "C", "C", "C", "Si", "Si", "Si", "Si", "Si", "Si", "Si", "Si", "C", "C", "C", "C", "C", "C", "C", "C", "Si", "Si", "Si", "Si", "Si", "Si", "Si", "Si", "C", "C", "C", "C", "C", "C", "C", "C", "Si", "Si", "Si", "Si", "Si", "Si", "Si", "Si", "C", "C", "C", "C", "C", "C", "C", "C", "Si", "Si", "Si", "Si", "Si", "Si", "Si", "Si", "C", "C", "C", "C", "C", "C", "C", "Si", "Si", "Si", "Ti", "Si", "Si", "Ti", "Ti", "Ti", "Ti", "Ti", "Ti", "Ti", "Ti", "Ga", "Ga", "Ga", "Ti", "Ti", "Ti", "Ga", "Ti", "Ga", "Ga", "Ti", "Ti", "Ti", "Ti", "Ti", "Ti", "Ti", "Ti", "Ti", "Ti", "Ti", "Ti", "Ga", "Ga", "Ga", "Ti", "Ti", "Ti", "Ti", "Ti", "Ti", "Ga", "Ga", "Ga", "Ti", "Ti", "Ti", "Ti", "Ti", "Ti", "Ti", "Ti", "Ti", "Ti", "Ti", "Ti"], "cartesian_positions_angstrom": [[-6.237, 4.756, -14.716], [-1.587, 1.483, -14.74], [-1.219, 6.695, -14.655], [0.986, 2.655, -14.634], [-5.624, 9.958, -14.407], [-3.742, 5.69, -14.232], [-2.697, 3.509, -13.361], [-7.368, 6.638, -13.094], [-4.823, 7.764, -12.995], [2.385, 5.671, -12.877], [-0.304, 4.657, -12.781], [-2.321, 9.206, -12.706], [-0.439, 2.116, -12.426], [-0.0, 7.2, -12.291], [-7.011, 9.175, -12.067], [-3.226, 6.024, -11.075], [-4.712, 10.812, -10.905], [-4.02, 8.376, -10.784], [-2.959, 3.255, -10.923], [-5.972, 6.622, -10.801], [-8.188, 7.705, -10.381], [1.263, 4.697, -10.418], [-5.084, 4.393, -10.404], [-1.552, 7.708, -10.303], [-1.121, 4.714, -10.328], [-1.387, 1.468, -10.212], [1.528, 3.109, -9.336], [-7.691, 6.209, -9.335], [-4.582, 9.328, -9.289], [-4.611, 6.034, -9.299], [-1.56, 3.117, -9.202], [-1.568, 6.166, -9.204], [1.542, 6.115, -9.182], [-1.519, 9.207, -9.17], [-6.136, 9.234, -8.261], [-9.187, 6.122, -8.182], [-6.162, 6.155, -8.187], [0.01, 3.091, -8.171], [-3.104, 9.241, -8.155], [-3.12, 6.129, -8.159], [-0.005, 6.171, -8.13], [-3.076, 3.102, -8.081], [-6.138, 10.749, -7.099], [-6.152, 7.703, -7.113], [0.013, 1.532, -7.095], [-3.101, 7.687, -7.084], [-6.164, 4.625, -7.078], [-0.001, 4.619, -7.067], [0.002, 7.699, -7.049], [-3.086, 4.63, -7.035], [1.556, 4.613, -6.0], [-7.686, 7.697, -6.005], [-4.632, 7.701, -5.996], [-4.622, 10.768, -5.99], [-1.554, 7.694, -5.986], [-1.522, 1.534, -5.985], [-4.634, 4.627, -5.974], [-1.535, 4.619, -5.972], [1.546, 6.152, -4.901], [-1.536, 3.076, -4.895], [-4.618, 9.234, -4.896], [-7.696, 6.158, -4.905], [-7.693, 9.234, -4.905], [-1.539, 6.159, -4.893], [-4.625, 3.079, -4.898], [-4.623, 6.164, -4.894], [-6.157, 9.236, -3.81], [0.0, 0.0, -3.81], [-3.079, 6.157, -3.81], [-3.079, 9.236, -3.81], [-6.157, 6.157, -3.81], [0.0, 3.079, -3.81], [0.0, 6.157, -3.81], [-3.079, 3.079, -3.81], [-6.157, 10.775, -2.721], [0.0, 1.539, -2.721], [-3.079, 7.696, -2.721], [-6.157, 4.618, -2.721], [-6.157, 7.696, -2.721], [0.0, 4.618, -2.721], [0.0, 7.696, -2.721], [-3.079, 4.618, -2.721], [-4.618, 7.696, -1.633], [-4.618, 10.775, -1.633], [-1.539, 4.618, -1.633], [-1.539, 7.696, -1.633], [-4.618, 4.618, -1.633], [-7.696, 7.696, -1.633], [1.539, 4.618, -1.633], [-1.539, 1.539, -1.633], [-4.618, 9.236, -0.544], [-7.696, 6.157, -0.544], [-1.539, 6.157, -0.544], [-4.618, 3.079, -0.544], [-4.618, 6.157, -0.544], [1.539, 3.079, -0.544], [1.539, 6.157, -0.544], [-1.539, 3.079, -0.544], [-3.079, 6.157, 0.544], [-3.079, 9.236, 0.544], [0.0, 3.079, 0.544], [0.0, 6.157, 0.544], [-3.079, 3.079, 0.544], [-6.157, 6.157, 0.544], [-6.157, 9.236, 0.544], [0.0, 0.0, 0.544], [-3.079, 7.696, 1.633], [-6.157, 4.618, 1.633], [0.0, 4.618, 1.633], [0.0, 7.696, 1.633], [-3.079, 4.618, 1.633], [-6.157, 7.696, 1.633], [-6.157, 10.775, 1.633], [0.0, 1.539, 1.633], [-1.539, 4.618, 2.721], [-1.539, 7.696, 2.721], [-7.696, 7.696, 2.721], [1.539, 4.618, 2.721], [-1.539, 1.539, 2.721], [-4.618, 4.618, 2.721], [-4.618, 7.696, 2.721], [-4.618, 10.775, 2.721], [-1.539, 6.157, 3.81], [-4.618, 3.079, 3.81], [1.539, 3.079, 3.81], [1.539, 6.157, 3.81], [-1.539, 3.079, 3.81], [-4.618, 6.157, 3.81], [-4.618, 9.236, 3.81], [-7.696, 6.157, 3.81], [0.001, 3.085, 4.899], [0.002, 6.163, 4.902], [-6.156, 6.152, 4.898], [-6.157, 9.232, 4.891], [-9.236, 6.158, 4.894], [-3.077, 3.077, 4.9], [-3.079, 6.157, 4.903], [-3.078, 9.232, 4.902], [-6.156, 10.769, 5.973], [-0.004, 1.543, 5.981], [-6.149, 7.694, 5.981], [-3.077, 4.613, 5.987], [-6.16, 4.611, 5.993], [0.009, 4.63, 5.994], [-3.076, 7.697, 6.004], [0.001, 7.7, 6.001], [-7.693, 7.695, 7.048], [-4.635, 10.762, 7.069], [1.563, 4.627, 7.075], [-4.614, 4.606, 7.074], [-4.622, 7.69, 7.087], [-1.536, 4.624, 7.076], [-1.532, 1.554, 7.087], [-1.535, 7.699, 7.1], [-7.706, 6.146, 8.118], [-7.685, 9.234, 8.131], [-4.601, 6.141, 8.163], [-1.529, 3.099, 8.168], [1.577, 6.166, 8.187], [-1.537, 6.152, 8.181], [-4.627, 9.235, 8.2], [-1.553, 9.242, 8.191], [-6.167, 6.052, 9.17], [-6.182, 9.128, 9.264], [0.039, 3.128, 9.248], [0.024, 6.121, 9.237], [0.054, 0.113, 9.3], [-3.086, 3.155, 9.266], [-3.077, 6.146, 9.287], [-3.092, 9.246, 9.307], [-6.212, 7.574, 10.259], [0.004, 7.682, 10.255], [-6.251, 4.581, 10.406], [-3.097, 4.671, 10.387], [0.102, 4.597, 10.373], [0.096, 1.649, 10.413], [-3.087, 7.678, 10.422], [-6.233, 10.965, 11.14], [-1.554, 1.927, 11.244], [-1.521, 4.246, 11.315], [-7.125, 6.105, 11.468], [-4.786, 7.365, 11.418], [-1.41, 8.082, 11.41], [-7.562, 8.92, 11.514], [-3.688, 9.438, 12.107], [0.358, 5.886, 12.076], [-4.57, 4.494, 12.2], [-2.669, 6.096, 12.295], [0.022, 1.071, 12.872], [-2.174, 2.964, 13.561], [-6.277, 10.776, 13.653], [-1.711, 8.087, 13.776], [0.434, 3.734, 13.732], [-6.903, 5.71, 13.886], [-4.615, 7.09, 13.861], [-0.68, 5.856, 14.932], [-7.649, 7.968, 15.038], [-3.277, 4.951, 15.132], [-5.787, 3.843, 15.176], [-1.215, 0.706, 15.231], [-5.238, 9.055, 15.474], [-3.442, 2.3, 16.114], [-5.556, 6.396, 16.263], [1.631, 4.254, 16.276], [-0.922, 3.324, 16.05], [-2.973, 7.488, 16.197], [-8.229, 5.497, 16.234], [0.676, 6.414, 17.68], [-4.47, 4.342, 17.76], [-6.556, 8.451, 17.889], [0.122, 1.388, 17.797], [-1.942, 5.45, 17.677], [-4.005, 9.555, 17.858], [-2.179, 2.859, 18.616], [-4.222, 6.942, 18.672], [-6.299, 11.075, 18.692], [0.381, 3.901, 18.801], [-1.643, 7.976, 18.768], [-6.821, 5.914, 18.82], [-1.196, 0.815, 20.196], [-3.19, 4.903, 20.214], [-5.263, 9.002, 20.257], [-7.851, 7.98, 20.365], [-0.627, 5.932, 20.318], [-5.766, 3.871, 20.344], [-0.869, 3.299, 21.21], [-2.874, 7.428, 21.15], [-8.106, 5.395, 21.278], [1.666, 4.448, 21.21], [-3.471, 2.404, 21.226], [-5.556, 6.444, 21.187], [0.125, 1.287, 22.978], [-1.866, 5.368, 22.776], [-3.949, 9.401, 22.777], [-6.661, 8.513, 22.798], [0.666, 6.569, 22.826], [-4.575, 4.394, 22.912]]}}], "notes_on_the_results": {"notes": ["the search could add or remove atoms at the chemical potentials given, as if from a reservoir, and the interface energy includes what that gained; had the two crystals been their only source, with pure elements left over, the same cells would give 2.06 J/m², or less if those elements reacted in turn"]}, "run_times": ["structure search with the learned potential PET-MAD (237 atoms): 1,011 s on 16 vCPUs (AMD EPYC).", "r²SCAN relaxation in our DFT code (237 atoms): 637 s on 16 vCPUs (Intel Xeon).", "r²SCAN single point in our DFT code (237 atoms): 849 s on 16 vCPUs (AMD EPYC)."]}